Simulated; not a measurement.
{"formula": "Rb2CoAgH6", "space_group": "P-3m1", "property": "band gap", "method": {"name": "HSE06, without phonons or spin–orbit coupling, but for the values that name the coupling", "program": "dft", "known_error": "In our tests on eight compounds of Cr, Fe, Co or Ni without moments, HSE06's gap was always wider than the measured one, by 0.5 to 2.3 eV, about as much as it lay above plain r²SCAN's."}, "notes": ["If this gap lies between the filled and the empty d levels of Co, HSE06 may overstate it, since in pyrite it sets such levels over 1 eV farther apart than GW does (Zhang and Jiang, 2021, Front. Chem. 9, 747972)."], "values": {"band_gap_eV": 3.56, "gap_type": "direct", "valence_top_at": "L", "conduction_bottom_at": "L", "least_direct_gap_eV": 3.56, "band_gap_with_spin_orbit_eV": 3.55}, "structure": {"cell": {"a": 5.869, "c": 5.076}, "sites": [["Rb", "2d", "1/3", "2/3", 0.2366], ["Co", "1a", 0, 0, 0], ["Ag", "1b", 0, 0, 0.5], ["H", "6i", 0.1277, 0.8723, 0.8298]], "relaxed_in": "r²SCAN", "starting_structure": "a guess, made by putting other elements into another crystal's structure, and relaxing or resizing it with learned potentials"}, "ground_state": {"method": "r²SCAN", "program": "dft", "energy_above_hull_meV_per_atom": 0, "band_gap_eV": 2.27, "magnetic_order": "none"}, "notes_on_the_results": {"notes": ["The gap with spin–orbit coupling is HSE06's, less the 0.01 eV that the coupling takes from the gap in r²SCAN on this structure."]}, "run_times": {"this_property": ["HSE06 single point with band energies (10 atoms, 80 k-points, bands at 4 k-points): 12 s on 16 vCPUs (AMD EPYC).", "r²SCAN+SOC single point with band energies (10 atoms, 80 k-points, with a search for the band edges over many further k-points): 5 s on 16 vCPUs (AMD EPYC).", "Together these used 4.5 vCPU-minutes.", "Of these, the runs added for a study of the band edges with spin–orbit coupling (methods run: r²SCAN+SOC) used 80 vCPU-seconds.", "A calculation may also rest on runs that weren't added for it."]}}